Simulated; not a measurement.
{"formula": "La10Ge4N3", "space_group": "I4/mmm", "property": "relaxed structure and formation energy", "method": {"name": "r²SCAN", "program": "dft", "known_error": "On alloys and other crystals with few anions or none in our tests, it missed measured formation enthalpies by 0.05 eV per atom and volumes by 1.5% on average. Its competing phases and elements may have used any of our builds. Put on one zero, their energies agreed within 0.13 meV per atom in nine of ten, but about one magnetic run in fifty ended in another state."}, "notes": ["A learned potential took the relaxation's first steps, and DFT finished it. No distortion of lower symmetry was looked for, except any that an order of spins or orbitals brings, so the crystal may be unstable against one.", "The hull is built from a list of measured and predicted phases of these elements, in the same method. Most of those were relaxed by a learned potential and then loosely by DFT, which in a few left the potential's cell as it was.", "The states at the Fermi level are averaged over about 0.1 eV.", "A label such as La1 counts that element's sites, in the structure's order.", "The formation energy is relative to double hcp La, diamond Ge and N₂ molecules.", "Our list of phases has no other structure of this formula, so none was compared."], "values": {"formation_energy_eV_per_atom": -1.043, "energy_above_hull_meV_per_atom": 43, "cohesive_energy_eV_per_atom": 5.11, "band_gap_eV": 0.0, "states_at_fermi_level_per_eV_per_atom": 0.6, "unenhanced_sommerfeld_coefficient_mJ_per_K2_per_mol_of_atoms": 1.41, "density_g_per_cm3": 6.4, "volume_Å3_per_atom": 26.26, "magnetic_order": "none", "dimensions_of_bonding": 3, "is_polar": false, "nearest_neighbours_Å": {"La–N": 2.49, "La–Ge": 3.11}, "neighbours": {"La1, La2 and La4": "2 N at 2.49 to 2.69 Å (172 to 180° apart), 4 Ge at 3.23 to 3.56 Å and 8 La at 3.53 to 3.68 Å", "La3": "1 N at 2.52 Å, 5 Ge (1 at 3.11 and 4 at 3.60 Å) and 4 La at 3.68 Å", "Ge1": "9 La (1 at 3.11, 4 at 3.23 and 4 at 3.60 Å)", "Ge2": "12 La (4 at 3.51, 4 at 3.54 and 4 at 3.56 Å) [cuboctahedron]", "N1": "6 La (2 at 2.49 and 4 at 2.50 Å) [NLa₆ octahedron]", "N2": "6 La (4 at 2.51, 1 at 2.52 and 1 at 2.69 Å) [NLa₆ octahedron, angles 86 to 94°]"}, "lowest_mixture_of_other_formulas": [{"formula": "La4Ge3", "space_group": "I-43d", "share_of_atoms": 0.458, "formation_energy_eV_per_atom": -0.974, "structure_is_by_analogy": true}, {"formula": "La4N3", "space_group": "R-3m", "share_of_atoms": 0.412, "formation_energy_eV_per_atom": -1.336, "structure_is_from": "OQMD"}, {"formula": "La7Ge3", "space_group": "P6_3mc", "share_of_atoms": 0.131, "formation_energy_eV_per_atom": -0.696, "structure_is_from": "Alexandria"}], "energy_above_that_mixture_meV_per_atom": 43}, "structure": {"cell": {"a": 5, "c": 35.714}, "sites": [["La", "4c", 0, 0.5, 0], ["La", "4e", 0, 0, 0.0698], ["La", "4e", 0, 0, 0.2156], ["La", "8g", 0, 0.5, 0.14], ["Ge", "4e", 0, 0, 0.3027], ["Ge", "4e", 0, 0, 0.4312], ["N", "2a", 0, 0, 0], ["N", "4e", 0, 0, 0.1451]], "relaxed_in": "r²SCAN", "before_relaxation": {"source": "a calculated one from the Alexandria database", "space_group": "I4/mmm", "cell": {"a": 5.004, "c": 35.691}, "sites": [["La", "4c", 0, 0.5, 0], ["La", "4e", 0, 0, 0.0699], ["La", "4e", 0, 0, 0.2153], ["La", "8g", 0, 0.5, 0.1397], ["Ge", "4e", 0, 0, 0.3028], ["Ge", "4e", 0, 0, 0.4314], ["N", "2a", 0, 0, 0], ["N", "4e", 0, 0, 0.1457]]}}, "notes_on_the_results": {"notes": ["The relaxed crystal is itself among the listed phases, one from Alexandria.", "No lower state came from starting with parallel or opposed spins."]}, "run_times": {"relaxation_and_ground_state": ["The learned potential PET-MAD, first guess at the structure, which DFT may not use (17 atoms): 17 s on 4 vCPUs (AMD EPYC).", "r²SCAN single point, 11 runs (17 atoms): from 20 s (81 k-points, light settings) to 77 s (81 k-points, spin-polarised, light settings) on 4 vCPUs (AMD EPYC), summing to 7.7 min.", "r²SCAN single point, 3 runs (spin-polarised, light settings): from 27 s (34 atoms, 50 k-points) to 31 s (17 atoms, 81 k-points) on 16 vCPUs (AMD EPYC), summing to 86 s.", "r²SCAN relaxation (17 atoms, 128 k-points, 6 steps): 22 s on 16 vCPUs (AMD EPYC).", "r²SCAN single point with band energies (17 atoms, 128 k-points, bands at 74 k-points): 27 s on 16 vCPUs (AMD EPYC).", "Together these used 68 vCPU-minutes."]}}